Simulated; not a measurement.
{"formula": "Sr3Ti2O7", "space_group": "I4/mmm", "property": "a calculation that gave no result", "of": {"calculation": "a search for hops in a learned potential", "settings": {"ion": "O", "by": "vacancy"}}, "method": {"name": "a search for hops in a learned potential, for the crystal as relaxed in r²SCAN", "program": "UPET 0.3.1, and the DFT code"}, "notes": ["The remaining notes are on the crystal's structure and ground state.", "The gap in r²SCAN is typically 20 to 30% too narrow, by our tests."], "structure": {"cell": {"a": 3.903, "c": 20.343}, "sites": [["Sr", "2a", 0, 0, 0], ["Sr", "4e", 0, 0, 0.1843], ["Ti", "4e", 0, 0, 0.4024], ["O", "2b", 0, 0, 0.5], ["O", "4e", 0, 0, 0.3065], ["O", "8g", 0, 0.5, 0.0961]], "relaxed_in": "r²SCAN", "starting_structure": "a measured one from the Crystallography Open Database"}, "ground_state": {"method": "r²SCAN", "program": "dft", "energy_above_hull_meV_per_atom": 0, "magnetic_order": "none"}, "notes_on_the_results": {"notes": ["No barrier is given for O by vacancies in all three directions, since the search in the learned potential failed to reach the saddle of a hop that may decide the barrier, and a second search, in PET-OMat, gave no sound path either. So DFT had no sound path to calculate. The search ran in the learned potential PET-MAD, in a supercell of 108 atoms that repeats every 11.7 Å, with the crystal's lattice held. The vacancy and its saddles were then relaxed again in a cell of 216 atoms (13.1 Å), whose energies are given. The potential has no notion of charge. The vacancy is lowest at O1. It is 0.50 eV higher at O3 and 0.82 eV higher at O2. Energies are counted from the vacancy's lowest form. The vacancy's lowest hops are one from O1 to O3, of 2.76 Å in the ac plane, with its saddle at 0.90 eV; one from O3 to O2, of 2.78 Å in the ac plane, at 1.19 eV; one from O3 to O3, of 2.76 Å along ⟨110⟩, at 1.32 eV; one from O1 to O1, of 3.90 Å along a, at 2.40 eV; one from O2 to O2, of 3.90 Å along a, at 2.71 eV. Of 11 candidate hops, 8 were followed to a saddle. As the potential relaxes them, without DFT, the hops that it followed to a saddle cross the crystal in all three directions at 4.35 eV, which is at best an upper limit. That figure doesn't count as a value. Halfway along, and roughly relaxed by the potential in the smaller cell, one hop whose saddle wasn't reached lies at 2.72 eV. The search broke down there, so that is no result. The search was then repeated with PET-OMat as the potential. As the potential relaxes them, without DFT, the hops that it followed to a saddle cross the crystal in all three directions at 4.05 eV, which is at best an upper limit. That figure doesn't count as a value. Halfway along, and roughly relaxed by the potential in the smaller cell, one hop whose saddle wasn't reached lies at 2.56 eV. The search broke down there, so that is no result. Every barrier, place, length and energy here, but the perfect crystal's, comes from structures that the learned potential relaxed and DFT didn't. Fixed settings of the search for hops, unless a run says otherwise: BFGS relaxes the defect's forms to 0.015 eV/Å or for 150 steps, whichever comes first. A band starts with 5 to 9 images between its ends, and has springs of 1 eV/Å² and the improved tangent. FIRE moves it to 0.3 eV/Å or for 25 steps, and then, with its top image climbing and looser limits for the others, to 0.04 eV/Å or for 80 steps. A band that passes a resting place is split there. A top image that hasn't settled is then moved on its own, by BFGS. A hop is given up if its ends relax to other places, if over 0.12 eV/Å is left on its top image, or if an atom jumps over 2.2 Å between images. In a larger cell BFGS relaxes each form and saddle to 0.01 eV/Å or for 110 steps, with a saddle kept from moving along its band. Any band still running 120 minutes into the search is stopped, and so is any relaxation at 180 minutes. In the supercell the potential has 0.99 eV for the saddle that limits its own easiest path, and on the same structures, with no atom moved, a second potential, PET-OMat, has 0.85 eV."]}, "run_times": {"this_calculation": ["The learned potential PET-MAD, relaxations and nudged elastic bands for a vacancy's hops (107 atoms, at least 8 paths, minima and saddles relaxed again with 215 atoms): 7.5 min on 16 vCPUs (AMD EPYC).", "The learned potential PET-OMat, relaxations and nudged elastic bands for a vacancy's hops (107 atoms, at least 8 paths, minima and saddles relaxed again with 215 atoms): 7.5 min on 16 vCPUs (Intel Xeon).", "Together these used 4.0 vCPU-hours."]}}